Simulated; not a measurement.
{"formula": "Cs2Hg2UBr6", "space_group": "C2/m", "property": "refractive index and optical absorption", "method": {"name": "r²SCAN+rVV10 by independent particles, moved to HSE06's gap, without excitons, local fields, phonons or spin–orbit coupling", "program": "dft", "known_error": "We have no test on magnets, and in our tests on 54 other crystals with direct gaps over 1.2 eV, it missed the refractive index measured below the gap by 3% on average."}, "notes": ["Spin–orbit coupling, which is left out, splits a partly filled f shell, and may change the gap and this spectrum markedly.", "The onsets share the error of HSE06's gap. We have no test on such magnets, and in our tests on four magnetic dioxides of actinides HSE06 missed the measured gap by 0.3 eV on average.", "Coordinates of k are in the reciprocal axes of the conventional cell.", "The remaining notes are on the crystal's structure and ground state.", "A partly filled 5f shell has several states in r²SCAN, and a calculation can end in one that is up to 0.1 eV per atom above the lowest, with another gap and another ranking of the magnetic orders.", "The ground state's moments on uranium are the spins alone, without the orbital moments that spin–orbit coupling brings. The real moments on uranium, and their order, may be quite different, or they may vanish.", "r²SCAN puts the filled 5f levels of uranium too high and the empty ones too low, so the real gap may be much wider than r²SCAN's, as it was by 1.5 to 2 eV in our tests of three dioxides.", "With spin–orbit coupling a gap in r²SCAN+rVV10 is usually too narrow, so it needn't be nearer the real one than the gap without.", "r²SCAN+rVV10 can choose the wrong magnetic order, or give one to a crystal that really has none."], "caution": "Some of these results are doubtful; see the notes after them.", "values": {"refractive_index_at_long_wavelengths": 1.88, "electronic_permittivity": 3.54, "refractive_index_at_589_nm": 1.94, "refractive_index_at_589_nm_by_polarisation": {"at 8° from c": 1.91, "nearly perpendicular to the bc plane": 1.94, "along b": 1.97}, "birefringence_at_long_wavelengths": 0.053, "birefringence_at_589_nm": 0.066, "abbe_number": null, "onset_of_direct_absorption_at_1_per_μm_eV": 3.25, "onset_above_band_gap_eV": 0.71, "onset_of_direct_absorption_at_10_per_μm_eV": 3.44, "direct_absorption_at_589_nm_per_μm": 0, "efficiency_of_an_ideal_solar_cell_0.5_μm_thick_by_direct_absorption_percent": 3.9}, "structure": {"cell": {"a": 8.663, "b": 16.206, "c": 7.023, "beta": 120.89}, "sites": [["Cs", "4g", 0, 0.3254, 0], ["Hg", "4h", 0, 0.196, 0.5], ["U", "2a", 0, 0, 0], ["Br", "4i", 0.1922, 0, 0.7804], ["Br", "8j", 0.2391, 0.1218, 0.2717]], "relaxed_in": "r²SCAN+rVV10", "starting_structure": "a calculated one from the Alexandria database"}, "ground_state": {"method": "r²SCAN+rVV10", "program": "dft", "energy_above_hull_meV_per_atom": 131, "magnetic_order": "ferromagnetic", "kind_of_order_is_decided_in_this_method": false}, "notes_on_the_results": {"notes": ["Every transition is moved up by 1.53 eV, which makes the least direct gap 2.57 eV, as in HSE06. The band gap in HSE06 is 2.54 eV, and without phonons nothing is absorbed between the two.", "The transition across r²SCAN+rVV10's least direct gap, at the zone-boundary point k = (0.5, 0.5, 0), is forbidden or nearly so: its Kane energy 2|p|²/m is under 0.01 eV. The first transition at that point whose mean Kane energy is 1 eV or more lies 2.91 eV higher.", "Direct absorption that is under 1 per μm, but can still matter in a thick piece, begins at the least direct gap of 2.57 eV.", "Some polarisation reaches 1 per μm at 2.69 eV, but from 2.79 to 3.23 eV none does, and only at 3.34 eV do they all. The first polarisation lies along b and the last at 24° from c, 90° apart. In between, the strongest absorption falls back to 0.00 per μm, at 2.96 eV.", "Up to 10 eV, the mean ε₂, smoothed by 0.1 eV, has peaks of 0.91 at 3.5 eV and 5.3 at 7.5 eV.", "The mean index rises by 0.0586 from 656 to 486 nm, for an Abbe number of 16.0, which doesn't count, since the crystal absorbs at or near those wavelengths.", "Sunlight (AM1.5G) offers 5.7 mA/cm² above the band gap of 2.54 eV, of which a film 500 nm thick on a mirror, with no reflection at its front, absorbs 1.9. With only the radiative loss of a perfect absorber with that gap, a film's efficiency would be 3.9%. That is as uncertain as the absorption near the edge.", "The shift exceeds the gap that it corrects, so the strength of the absorption near the edge is uncertain. Where that absorption is strong, the index is uncertain too, even at long wavelengths. In a magnet one shift for all transitions is crude, and those within an ion's own shell, which colour many such crystals, are missing. With uranium, spin–orbit coupling could lower the edge by anything from almost nothing to about 1.2 eV, and no value from this spectrum is corrected for that. If p, d or f levels of Hg and uranium form a band edge, spin–orbit coupling mixes them, which can brighten a weak or forbidden transition, though not one that parity forbids, and can shrink the spread between polarisations. r²SCAN+rVV10 misplaces the f levels of uranium, so the transitions from or to them are unreliable.", "A weaker band lies below the main absorption, and the onset at 1 per μm may be either's.", "The remaining notes are on the crystal's structure and ground state.", "The crystal's relaxation moved far from the starting structure.", "The crystal's strongest bonds, judged by their lengths, formed layers before its relaxation, and now form a three-dimensional network.", "The magnetic order is undecided, since the lowest states are too close to rank with confidence. The spins lie 7.0 Å or more apart and hardly couple, so they would be paramagnetic at all but the lowest temperatures."]}, "run_times": {"this_property": ["HSE06 single point with band energies, 2 runs (11 atoms, 20 k-points, bands at 6 k-points, spin-polarised): 6.1 to 13 min each on 16 vCPUs (Intel Xeon).", "PBEsol+U single point, 2 runs (11 atoms, 6 k-points, spin-polarised): 11 to 82 s each on 4 vCPUs (Intel Xeon).", "PBEsol+U search for the lowest filling of the orbitals (11 atoms, 6 k-points, spin-polarised, light settings): 1.9 min on 4 vCPUs (Intel Xeon).", "r²SCAN+rVV10 single point with independent-particle optics, 2 runs (11 atoms, 96 k-points, spin-polarised): 78 s (1 k-point for the optics, 32 empty bands) and 11 min (84 empty bands, k·p interpolation between the k-points) on 16 vCPUs (Intel Xeon).", "Together these used 8.5 vCPU-hours."]}}